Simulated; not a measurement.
{"formula": "CaNiCu", "space_group": "Imma", "property": "orbital make-up of the electronic states", "method": {"name": "r²SCAN, with Löwdin's projections of the states", "program": "our DFT code", "known_error": "In our tests on 61 crystals, our DFT code and VASP agreed within 0.05 eV on a centre and 1 point on a share nine times in ten, but another choice of orbitals often changes a share by 10 to 60% of itself, and typically moves a centre by 0.1 eV, or by 0.3 for an early metal's d and 0.7 for a metal's p."}, "notes": ["Our DFT code projects the states on free atoms' orbitals, made orthogonal by Löwdin's method, and our own script averages over energy, so counts and shares are approximate.", "A shell's centre is the mean energy of the middle 80% of its filled states, over all its element's atoms, and its marks are the means around their 10% and 90% points. Its count includes its share of the bonds, so a formally empty shell has one too.", "Energies are from the Fermi level, and states are counted down to −12 eV. A shell may have gaps between its marks, so its centre is a mean and needn't be a level. Weight in a distant band can pull a mark far out, and the centre too.", "Densities of states are of both spins, and are converged to about 5%, except beside narrow peaks and in dips. Those at the Fermi level are averaged over about 0.1 eV, so beside a steep edge they take in its tail.", "The empty d shell of Ca is projected on for the shares, and not for the counts.", "The d shell of Ca is wide enough to take in part of the neighbours' states, so its weight at the Fermi level can be too high."], "caution": "Some of these results are doubtful; see the notes after them.", "structure": {"cell": {"a": 5.072, "b": 5.179, "c": 7.237}, "sites": [["Ca", "4e", 0, 0.25, 0.6269], ["Ni", "4a", 0, 0, 0], ["Cu", "4c", 0.25, 0.25, 0.25]], "relaxed_in": "r²SCAN", "starting_structure": "a calculated one from the Open Quantum Materials Database"}, "values": {"filled_shells": {"Ni 3d": {"electrons_per_atom": 9.1, "centre_eV": -1.52, "lower_mark_eV": -2.8, "upper_mark_eV": -0.7}, "Cu 3d": {"electrons_per_atom": 9.8, "centre_eV": -3.27, "lower_mark_eV": -3.9, "upper_mark_eV": -2.1}}, "states_at_the_fermi_level_per_eV_per_atom": 0.33, "mean_states_per_eV_per_atom_in_ranges_from_the_fermi_level": {"−1.5 to 0 eV": 1.34, "−0.3 to 0 eV": 0.39, "0 to 0.3 eV": 0.35, "0 to 1.5 eV": 0.55}, "shares_at_the_fermi_level_percent": {"Ni 3d": 30, "Ca 3d": 20, "Cu 3d": 6, "the rest": 44}, "states_at_the_fermi_level_per_eV_per_atom_of_its_element": {"Ca 3d": 0.19, "Ni 3d": 0.3, "Cu 3d": 0.062}}, "ground_state": {"method": "r²SCAN", "program": "our DFT code", "energy_above_hull_meV_per_atom": 7, "magnetic_order": "none"}, "notes_on_the_results": {"notes": ["Within 1.5 eV of the Fermi level the density of states, per eV and atom and averaged over about 0.1 eV, is highest (3.37) at −1.30 eV. It stays above half of that from −1.98 to −1.07 eV, which reaches beyond those 1.5 eV. Within 1.5 eV of the Fermi level it is lowest (0.33) at +0.05 eV.", "The rest of the states lies in shells that aren't named, such as most elements' outer s, or in no orbital, as between the atoms. At the Fermi level it is so large that the named shells are a poor description. Most metals' empty p shells aren't projected on, so their neighbours' counts and shares take in part of that weight."]}, "run_times": {"this_property": ["Our DFT code, r²SCAN single point with density of states, 2 runs (6 atoms, 9×9×9 k-mesh, 16×16×16 k-mesh for the density of states): 25 to 27 s each on 16 vCPUs (AMD EPYC).", "Of these, the runs added for the analysis of the shells (methods run: r²SCAN) used 7.2 vCPU-minutes.", "Of these, the runs added for the analysis of the Fermi level (methods run: r²SCAN) used 6.7 vCPU-minutes.", "A calculation may also rest on runs that weren't added for it."]}}